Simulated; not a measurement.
{"material": "amorphous Fe₇₃Co₁₅B₁₂", "nominal_atomic_percent": {"B": 12.0, "Co": 15.0, "Fe": 73.0}, "how_its_cells_were_made": "The learned potential PET-OMat-S 1.0 cooled 4 melts of about 100 atoms (starting temperature 2600 to 2800 K) at 72 to 76 K/ps, with its pressure corrected to DFT's, to 45% of their starting temperature, and then to 300 K in a few ps. VASP, in r²SCAN at one k-point, with collinear spin from a ferromagnetic start, then relaxed each glass's atoms and volume at 0 K. So fast a quench leaves more disorder than a real glass has, and the composition may really crystallise or unmix.", "cell": "Number 2 of 4. One cell's values scatter about the glass's.", "atoms_in_the_cell": {"B": 12, "Co": 16, "Fe": 75}, "structure": {"method": "A learned potential's quench, relaxed in r²SCAN by VASP.", "cubic_cell_side_angstrom": 10.443, "positions_angstrom": {"B": [[0.68, 2.69, 6.1], [0.26, 5.49, 7.38], [5.66, 8.24, 1.46], [3.92, 4.87, 0.58], [8.41, 9.64, 0.56], [5.36, 4.19, 5.53], [9.65, 8.57, 7.26], [6.22, 0.25, 4.04], [2.34, 7.33, 5.35], [8.49, 2.44, 10.08], [4.8, 9.66, 9.41], [4.29, 6.27, 7.45]], "Co": [[5.19, 2.59, 6.94], [10.35, 4.47, 2.26], [4.71, 9.71, 2.8], [3.52, 7.87, 3.72], [6.4, 2.13, 0.13], [2.5, 3.4, 10.32], [5.96, 7.95, 9.89], [5.65, 1.33, 2.28], [0.98, 8.34, 3.97], [2.35, 10.01, 2.64], [3.83, 9.19, 0.66], [1.42, 1.49, 9.52], [1.84, 7.8, 9.72], [2.47, 3.73, 2.16], [1.93, 7.86, 1.8], [2.22, 6.45, 7.32]], "Fe": [[7.13, 5.83, 5.11], [10.41, 3.28, 0.17], [1.28, 0.82, 6.98], [9.3, 1.82, 5.48], [9.86, 2.04, 8.32], [7.91, 0.57, 9.35], [6.19, 7.21, 7.29], [3.72, 4.34, 7.01], [7.85, 3.52, 1.67], [3.58, 3.96, 4.29], [10.24, 6.98, 2.28], [4.83, 3.48, 9.43], [8.79, 0.12, 7.19], [7.69, 6.41, 9.24], [3.74, 1.22, 0.45], [5.31, 5.8, 9.25], [6.75, 0.73, 6.07], [1.34, 1.65, 1.66], [5.87, 8.88, 4.98], [10.28, 7.17, 8.54], [4.34, 6.07, 5.26], [8.46, 10.33, 4.31], [3.99, 5.65, 2.61], [2.69, 9.82, 5.03], [7.97, 1.0, 1.5], [6.47, 4.79, 7.42], [0.3, 7.18, 5.96], [7.9, 8.57, 6.16], [5.94, 7.16, 3.21], [10.06, 9.72, 2.32], [7.36, 1.94, 3.73], [1.72, 8.76, 7.17], [10.33, 9.62, 5.6], [4.82, 3.34, 1.65], [4.03, 8.2, 6.36], [6.09, 4.32, 3.51], [7.1, 9.44, 2.58], [7.47, 2.5, 7.99], [5.4, 1.09, 8.77], [10.08, 8.26, 0.24], [0.78, 5.34, 9.48], [3.98, 6.95, 0.63], [6.21, 10.07, 0.38], [7.82, 7.72, 1.15], [0.89, 0.83, 4.23], [9.91, 5.76, 4.4], [8.19, 8.7, 8.92], [0.18, 9.86, 8.72], [5.07, 1.98, 4.7], [3.91, 7.9, 8.71], [4.15, 0.27, 6.72], [0.93, 3.31, 4.04], [1.31, 3.6, 7.89], [1.59, 4.8, 5.79], [8.68, 3.85, 3.97], [9.53, 4.09, 6.25], [8.62, 7.89, 3.97], [9.13, 5.58, 0.52], [9.17, 4.46, 8.6], [3.07, 5.45, 9.21], [6.12, 9.48, 7.82], [8.05, 5.81, 2.73], [6.2, 5.69, 1.12], [1.82, 5.9, 3.66], [1.77, 5.68, 1.09], [8.65, 6.42, 6.92], [2.9, 10.15, 8.79], [3.21, 1.67, 3.23], [7.16, 4.17, 9.84], [2.69, 2.25, 5.72], [7.18, 3.25, 5.69], [1.56, 9.89, 0.44], [9.68, 1.93, 2.78], [9.91, 0.78, 0.25], [3.21, 2.12, 8.21]]}}, "density": {"method": "The volume that VASP's r²SCAN gave after the learned potential's quench.", "known_error": "Against 31 measured amorphous metals it was 3% high on average, and its root-mean-square error in a change was 9%.", "g_per_cm3": 7.67}}